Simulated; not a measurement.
{"series": "Wet etching by HF, with 3 further water molecules: GeH–SiH₃, with SiH₃ or GeH₃ on the centre", "what_changes": "the number of GeH₃ groups on the centre", "about": "These values are gathered from the members' own records, and the series may have further members that aren't given here. A pair of members is compared in the methods that have both. The methods disagree on it if two put it in opposite orders, each by more than any stated margin, and it's otherwise too close to tell if one is within that margin. Signs are counted likewise. A percentage is null where the mean size is within the margin. Agreement between methods doesn't show that they're right.", "quantities": [{"quantity": "the free-energy barrier at 25 °C, in kJ/mol, as the largest rise from the separate reactants, their complex or an intermediate", "methods_and_checks": ["Each cluster is a free molecule, whose name gives the bond that breaks after a dash, or as atoms 1 and 2 of its SMILES, and one step's rate isn't a film's etch rate. The functionals' values are def2-TZVPD single points by PySCF 2.15.1, in SMD water unless another continuum is named, on B3LYP-D4's structures, which a learned potential proposed, and with B3LYP-D4's vibrations. Any CCSD(T) is Psi4 1.11's DLPNO, with MP2's correction to the basis limit and ωB97M-V's solvation. The separate reactants are the cluster alone, and the etchant with its waters, each at 1 mol/L but for water, which is pure. Every method's barrier is along the path whose top is the lowest found by ωB97M-V, though it may start from a minimum beside that path, and every method's highest free energy is on that same path, which needn't be the lowest by the other methods. These calculations missed their check against measurements. ωB97M-V's barriers are 13 kJ/mol (17%) off on average for molecules in water, and order 49 of 53 clearly different pairs rightly, but its differences are about as far off as the measured ones are large. Against films' etch rates it's 27 kJ/mol (30%) off for Si, Ge and their compounds, and 44 (54%) too low for metals' oxides. It orders only 24 of 35 clear pairs of films rightly, and wrongly makes nitride faster than silica in dilute HF, and Ge slower than Si in H₂O₂."], "members": [{"member": "GeH(SiH₃)₂–SiH₃", "note": "Direct.", "ωB97M-V": 187.2, "PBE0-D3(BJ)": 185.9, "r²SCAN-D4": 179.4, "LC-ωPBE-D3(BJ)": 195.2, "ωB97M-V in C-PCM": 198.6}, {"member": "GeH(GeH₃)(SiH₃)–SiH₃", "note": "Direct.", "ωB97M-V": 178.9, "PBE0-D3(BJ)": 179.6, "r²SCAN-D4": 175.3, "LC-ωPBE-D3(BJ)": 185.9, "ωB97M-V in C-PCM": 191.8}, {"member": "GeH(GeH₃)₂–SiH₃", "note": "Direct.", "ωB97M-V": 198.5, "PBE0-D3(BJ)": 196.9, "r²SCAN-D4": 189.0, "LC-ωPBE-D3(BJ)": 201.0, "ωB97M-V in C-PCM": 224.0}], "agreement": {"margin": 4.0, "all methods": {"on_each_member's_sign": {"agree": 3, "disagree": 0}, "on_each_pair's_order": {"agree": 3, "disagree": 0}}, "PBE0-D3(BJ) against ωB97M-V": {"on_each_member's_sign": {"agree": 3, "disagree": 0}, "on_each_pair's_order": {"agree": 3, "disagree": 0}, "mean_difference": -0.733, "mean_absolute_difference_as_percent_of_the_mean_size": 0.6, "mean_absolute_difference_in_changes_between_members_as_percent_of_their_mean_size": 11.7}, "r²SCAN-D4 against ωB97M-V": {"on_each_member's_sign": {"agree": 3, "disagree": 0}, "on_each_pair's_order": {"agree": 3, "disagree": 0}, "mean_difference": -6.97, "mean_absolute_difference_as_percent_of_the_mean_size": 3.7, "mean_absolute_difference_in_changes_between_members_as_percent_of_their_mean_size": 30.1}, "LC-ωPBE-D3(BJ) against ωB97M-V": {"on_each_member's_sign": {"agree": 3, "disagree": 0}, "on_each_pair's_order": {"agree": 3, "disagree": 0}, "mean_difference": 5.83, "mean_absolute_difference_as_percent_of_the_mean_size": 3.1, "mean_absolute_difference_in_changes_between_members_as_percent_of_their_mean_size": 28.1}, "ωB97M-V in C-PCM against ωB97M-V": {"on_each_member's_sign": {"agree": 3, "disagree": 0}, "on_each_pair's_order": {"agree": 3, "disagree": 0}, "mean_difference": 16.6, "mean_absolute_difference_as_percent_of_the_mean_size": 8.8, "mean_absolute_difference_in_changes_between_members_as_percent_of_their_mean_size": 71.9}}}, {"quantity": "the path's highest free energy above the separate reactants at 25 °C, in kJ/mol", "methods_and_checks": ["Each cluster is a free molecule, whose name gives the bond that breaks after a dash, or as atoms 1 and 2 of its SMILES, and one step's rate isn't a film's etch rate. The functionals' values are def2-TZVPD single points by PySCF 2.15.1, in SMD water unless another continuum is named, on B3LYP-D4's structures, which a learned potential proposed, and with B3LYP-D4's vibrations. Any CCSD(T) is Psi4 1.11's DLPNO, with MP2's correction to the basis limit and ωB97M-V's solvation. The separate reactants are the cluster alone, and the etchant with its waters, each at 1 mol/L but for water, which is pure. Every method's barrier is along the path whose top is the lowest found by ωB97M-V, though it may start from a minimum beside that path, and every method's highest free energy is on that same path, which needn't be the lowest by the other methods. These calculations missed their check against measurements. ωB97M-V's barriers are 13 kJ/mol (17%) off on average for molecules in water, and order 49 of 53 clearly different pairs rightly, but its differences are about as far off as the measured ones are large. Against films' etch rates it's 27 kJ/mol (30%) off for Si, Ge and their compounds, and 44 (54%) too low for metals' oxides. It orders only 24 of 35 clear pairs of films rightly, and wrongly makes nitride faster than silica in dilute HF, and Ge slower than Si in H₂O₂."], "members": [{"member": "GeH(SiH₃)₂–SiH₃", "ωB97M-V": 187.2, "PBE0-D3(BJ)": 185.9, "r²SCAN-D4": 179.4, "LC-ωPBE-D3(BJ)": 195.2, "ωB97M-V in C-PCM": 198.6}, {"member": "GeH(GeH₃)(SiH₃)–SiH₃", "ωB97M-V": 178.9, "PBE0-D3(BJ)": 179.6, "r²SCAN-D4": 175.3, "LC-ωPBE-D3(BJ)": 185.9, "ωB97M-V in C-PCM": 191.8}, {"member": "GeH(GeH₃)₂–SiH₃", "ωB97M-V": 198.5, "PBE0-D3(BJ)": 196.9, "r²SCAN-D4": 189.0, "LC-ωPBE-D3(BJ)": 201.0, "ωB97M-V in C-PCM": 224.0}], "agreement": {"margin": 4.0, "all methods": {"on_each_member's_sign": {"agree": 3, "disagree": 0}, "on_each_pair's_order": {"agree": 3, "disagree": 0}}, "PBE0-D3(BJ) against ωB97M-V": {"on_each_member's_sign": {"agree": 3, "disagree": 0}, "on_each_pair's_order": {"agree": 3, "disagree": 0}, "mean_difference": -0.733, "mean_absolute_difference_as_percent_of_the_mean_size": 0.6, "mean_absolute_difference_in_changes_between_members_as_percent_of_their_mean_size": 11.7}, "r²SCAN-D4 against ωB97M-V": {"on_each_member's_sign": {"agree": 3, "disagree": 0}, "on_each_pair's_order": {"agree": 3, "disagree": 0}, "mean_difference": -6.97, "mean_absolute_difference_as_percent_of_the_mean_size": 3.7, "mean_absolute_difference_in_changes_between_members_as_percent_of_their_mean_size": 30.1}, "LC-ωPBE-D3(BJ) against ωB97M-V": {"on_each_member's_sign": {"agree": 3, "disagree": 0}, "on_each_pair's_order": {"agree": 3, "disagree": 0}, "mean_difference": 5.83, "mean_absolute_difference_as_percent_of_the_mean_size": 3.1, "mean_absolute_difference_in_changes_between_members_as_percent_of_their_mean_size": 28.1}, "ωB97M-V in C-PCM against ωB97M-V": {"on_each_member's_sign": {"agree": 3, "disagree": 0}, "on_each_pair's_order": {"agree": 3, "disagree": 0}, "mean_difference": 16.6, "mean_absolute_difference_as_percent_of_the_mean_size": 8.8, "mean_absolute_difference_in_changes_between_members_as_percent_of_their_mean_size": 71.9}}}, {"quantity": "the free energy of the whole reaction with the neutral reagent, between separate molecules with no explicit water at 25 °C, in kJ/mol", "methods_and_checks": ["Each cluster is a free molecule, whose name gives the bond that breaks after a dash, or as atoms 1 and 2 of its SMILES, and one step's rate isn't a film's etch rate. The functionals' values are def2-TZVPD single points by PySCF 2.15.1, in SMD water unless another continuum is named, on B3LYP-D4's structures, which a learned potential proposed, and with B3LYP-D4's vibrations. Any CCSD(T) is Psi4 1.11's DLPNO, with MP2's correction to the basis limit and ωB97M-V's solvation. The separate reactants are the cluster alone, and the etchant with its waters, each at 1 mol/L but for water, which is pure.", "Against eight measured equilibria, ωB97M-V's net reactions are 28 kJ/mol (109%) too favourable for the four in which HF replaces a borate's OH, and 6 (47%) off on average for the rest.", "Against the NBS tables (Wagman et al., J. Phys. Chem. Ref. Data 11, Suppl. 2, 1982), ωB97M-V in SMD hydrates a lone HF 14 kJ/mol (43%) too weakly, and a water 4 kJ/mol (16%) too strongly, which by itself makes the side with HF too high."], "members": [{"member": "GeH(SiH₃)₂–SiH₃", "ωB97M-V": -25.9, "PBE0-D3(BJ)": -7.2, "r²SCAN-D4": -21.2, "LC-ωPBE-D3(BJ)": -14.5, "CCSD(T)": -12.6, "ωB97M-V in C-PCM": -24.1}, {"member": "GeH(GeH₃)(SiH₃)–SiH₃", "ωB97M-V": -29.2, "PBE0-D3(BJ)": -10.4, "r²SCAN-D4": -24.6, "LC-ωPBE-D3(BJ)": -17.7, "CCSD(T)": -16.2, "ωB97M-V in C-PCM": -25.3}, {"member": "GeH(GeH₃)₂–SiH₃", "ωB97M-V": -32.9, "PBE0-D3(BJ)": -14.2, "r²SCAN-D4": -28.6, "LC-ωPBE-D3(BJ)": -21.5, "CCSD(T)": -19.7, "ωB97M-V in C-PCM": -27.2}], "agreement": {"margin": 4.0, "all methods": {"on_each_member's_sign": {"agree": 3, "disagree": 0}, "on_each_pair's_order": {"agree": 0, "disagree": 0, "too_close_to_tell": 3}}, "PBE0-D3(BJ) against ωB97M-V": {"on_each_member's_sign": {"agree": 3, "disagree": 0}, "on_each_pair's_order": {"agree": 1, "disagree": 0, "too_close_to_tell": 2}, "mean_difference": 18.7, "mean_absolute_difference_as_percent_of_the_mean_size": 63.9, "mean_absolute_difference_in_changes_between_members_as_percent_of_their_mean_size": 1.4}, "r²SCAN-D4 against ωB97M-V": {"on_each_member's_sign": {"agree": 3, "disagree": 0}, "on_each_pair's_order": {"agree": 1, "disagree": 0, "too_close_to_tell": 2}, "mean_difference": 4.53, "mean_absolute_difference_as_percent_of_the_mean_size": 15.5, "mean_absolute_difference_in_changes_between_members_as_percent_of_their_mean_size": 5.7}, "LC-ωPBE-D3(BJ) against ωB97M-V": {"on_each_member's_sign": {"agree": 3, "disagree": 0}, "on_each_pair's_order": {"agree": 1, "disagree": 0, "too_close_to_tell": 2}, "mean_difference": 11.4, "mean_absolute_difference_as_percent_of_the_mean_size": 39.0, "mean_absolute_difference_in_changes_between_members_as_percent_of_their_mean_size": 1.4}, "CCSD(T) against ωB97M-V": {"on_each_member's_sign": {"agree": 3, "disagree": 0}, "on_each_pair's_order": {"agree": 1, "disagree": 0, "too_close_to_tell": 2}, "mean_difference": 13.2, "mean_absolute_difference_as_percent_of_the_mean_size": 44.9, "mean_absolute_difference_in_changes_between_members_as_percent_of_their_mean_size": 4.3}, "ωB97M-V in C-PCM against ωB97M-V": {"on_each_member's_sign": {"agree": 3, "disagree": 0}, "on_each_pair's_order": {"agree": 0, "disagree": 0, "too_close_to_tell": 3}, "mean_difference": 3.8, "mean_absolute_difference_as_percent_of_the_mean_size": 13.0, "mean_absolute_difference_in_changes_between_members_as_percent_of_their_mean_size": 55.7}}}]}